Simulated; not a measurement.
{"formula": "Sr3V2O3S4", "space_group": "P6_3", "property": "band gap and magnetic moments under pressure", "method": {"name": "r²SCAN, from cells of slightly less and more volume with the shape and atoms relaxed, at 0 K", "program": "dft", "known_error": "In our tests of r²SCAN on nine mostly stiff crystals without moments, the gap's dE/d ln V was on average 1.0 eV from the measured one and its dE/dP 7 meV per GPa, though a soft crystal's error per GPa can be many times that, and those tests say nothing of a magnet's slopes."}, "notes": ["The remaining notes are on the crystal's structure and ground state.", "r²SCAN can choose the wrong magnetic order, or give one to a crystal that really has none."], "caution": "Some of these results are doubtful; see the notes after them.", "values": {"gap_slope_with_pressure_meV_per_GPa": -12.8, "gap_slope_with_log_volume_eV": 0.69, "least_direct_gap_slope_with_log_volume_eV": 0.81, "log_moment_slope_with_log_volume": 0.13, "hydrostatic_bulk_modulus_GPa": 53.9}, "structure": {"cell": {"a": 9.676, "c": 5.894}, "sites": [["Sr", "6c", 0.0643, 0.378, 0], ["V", "2a", 0, 0, 0.2733], ["V", "2b", "1/3", "2/3", 0.6319], ["O", "6c", 0.1491, 0.6109, 0.7332], ["S", "2b", "1/3", "2/3", 0.256], ["S", "6c", 0.0357, 0.2198, 0.5238]], "relaxed_in": "r²SCAN", "starting_structure": "a guess, made by putting other elements into another crystal's structure, and relaxing or resizing it with learned potentials"}, "ground_state": {"method": "r²SCAN", "program": "dft", "energy_above_hull_meV_per_atom": 0, "band_gap_eV": 0.27, "magnetic_order": "ferromagnetic", "kind_of_order_is_decided_in_this_method": false}, "notes_on_the_results": {"notes": ["With 1% less and more volume (steps of 0.01 in ln V), and the shape and atoms relaxed, in the same magnetic order, the pressure changes by +0.55 and −0.53 GPa, which is a bulk modulus of 53.9 GPa. Each 1% of volume changes a by 0.35% and c by 0.30%.", "The r²SCAN gap changes by −7 meV when squeezed and by +7 meV when stretched, so dE/d ln V is 0.69 eV and dE/dP is −12.8 meV per GPa.", "The least direct gap changes by −8 meV when squeezed and by +8 meV when stretched, so its dE/d ln V is 0.81 eV and its dE/dP is −14.9 meV per GPa.", "The integral of the spin density's size, which is 0.19 μB per atom, changes by −0.13% when squeezed and by +0.13% when stretched, so d ln m/d ln V is 0.13. The net moment doesn't change.", "A slope of under 1 eV in the volume is within the method's error, so even its sign is unsure.", "The remaining notes are on the crystal's structure and ground state.", "The magnetic order is undecided, since the lowest states are too close to rank with confidence.", "A distortion to a lower symmetry shifts atoms by up to 0.01 Å, which is averaged out in the structure that is given.", "Without a U, the gap in r²SCAN of a compound with moments on an open d shell can be several times too narrow."]}, "run_times": {"this_property": ["r²SCAN relaxation in a fixed cell, 7 runs (24 atoms, 96 k-points, spin-polarised): from 1.8 min (3 steps) to 5.3 min (10 steps) on 16 vCPUs (AMD EPYC), summing to 20 min.", "r²SCAN single point with band energies, 3 runs (24 atoms, 96 k-points, bands at 105 k-points, spin-polarised): 2.0 to 2.3 min each on 16 vCPUs (AMD EPYC), summing to 6.5 min.", "Together these used 7.0 vCPU-hours."]}}